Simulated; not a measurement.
{"formula": "NiRh2Ir", "space_group": "Pmmm", "property": "magnetic ground state among collinear orders", "method": {"name": "r²SCAN", "program": "dft", "known_error": "On metals of V to Ni other than oxides and halides in our tests, it told rightly whether a magnet has a net moment or is an antiferromagnet in 82 of 96, made strong magnets' net moments 14% too large on average, and gave moments to 13 of 22 that have no magnetic order. Its competing phases and elements may have used any of our builds. Put on one zero, their energies agreed within 0.13 meV per atom in nine of ten, but about one magnetic run in fifty ended in another state."}, "notes": ["The moments are spins alone, and a site's is that within a sphere whose radius is about 0.4 of its atom's shortest bond.", "The values with spin–orbit coupling rest on a further run, with no atom moved and the spins started along c. All the others leave it out.", "Plain r²SCAN's moments in the antiferromagnetic metals that we tested were about right where the measured ones are large, but 1 to 2 μB too high where those are about 2 μB or less. Plain r²SCAN also gives moments, small or large, to many metals that have no magnetic order."], "caution": "Some of these results are doubtful; see the notes after them.", "values": {"magnetic_order": "antiferromagnetic", "kind_of_order_is_decided_in_this_method": true, "net_moment_μB_per_formula_unit": 0.0, "site_moments_μB": {"Ni": [0.73, -0.73], "Rh": [0.22, -0.22]}, "with_spin_orbit": {"sizes_of_spin_moments_μB": {"Ni": 0.71, "Rh": 0.21}}, "without_it_on_the_same_k_points": {"sizes_of_spin_moments_μB": {"Ni": 0.73, "Rh": 0.22}}, "list_of_orders": [{"order": "the ground state's order (spins opposed in none of the Ni–Ni pairs at 2.68 Å, none at 3.73 Å and all at 5.26 Å)", "energy_meV_per_magnetic_atom": -13.7}, {"order": "spins opposed in none of the Ni–Ni pairs at 2.68 Å, all at 3.73 Å and all at 5.26 Å", "energy_meV_per_magnetic_atom": -5.9}, {"order": "spins opposed in none of the Ni–Ni pairs at 2.68 Å, all at 3.73 Å and none at 5.26 Å (0.6 μB on Ni and 0.1 μB on Ir)", "energy_meV_per_magnetic_atom": -2.6}, {"order": "parallel spins", "energy_meV_per_magnetic_atom": 0}]}, "structure": {"cell": {"a": 2.679, "b": 3.741, "c": 5.257}, "sites": [["Ni", "1a", 0, 0, 0], ["Rh", "2t", 0.5, 0.5, 0.2457], ["Ir", "1c", 0, 0, 0.5]], "relaxed_in": "r²SCAN", "starting_structure": "a calculated one from the Alexandria database"}, "ground_state": {"method": "r²SCAN", "program": "dft", "energy_above_hull_meV_per_atom": 28}, "notes_on_the_results": {"notes": ["By their coarse meshes of k-points, the list's energies can be several meV off.", "Spins are parallel out to 4.60 Å, and opposed in all of the Ni–Ni pairs at 5.26 Å and in none at 5.36 Å. The spins form alternating (001) layers, 5.3 Å apart.", "This is the lowest state found from ten collinear starts. The list's distances and energies, per Ni, are from rougher runs with fewer k-points, on the structure relaxed from parallel spins. With the two compared states relaxed and with the full k-points, this state lies 10.4 meV per Ni below parallel spins. The list leaves out further states, from +2.2 up."]}}